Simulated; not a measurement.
{"formula": "Te", "space_group": "P3_121", "property": "a dopant's or impurity's charge states, levels and formation energy", "of": {"defect": "interstitial Pd"}, "series": ["Guests between the atoms in Te (P3_121)", "Pd between the atoms in different crystals"], "results": {"r²SCAN+rVV10": {"method": {"name": "r²SCAN+rVV10 supercell at one k-point, searched from several starting structures in PBEsol, corrected for its size, and set against HSE06's band edges, with the energies of the states that are stable or nearly so from a larger supercell of 117 atoms at four k-points", "program": "VASP 6.6.1 for the supercells and the alignment of the band edges, and our DFT code for the host's permittivities, gap in HSE06 and competing phases, with our own scripts for the search, the relaxations and the size correction", "known_error": "As it's run here, against 10 measured levels of interstitials (all in Si or Ge), this method was 0.08 eV off on average, or 7% of the gap (18% at worst), where guessing mid-gap is 27% off. Any that it didn't find in the gap (2) count as at its edge. That passed our mark. As it's run here, against 33 measured levels of 4d and 5d metals on a site (21 in Si or Ge), this method was 0.18 eV off on average, or 14% of the gap (35% at worst), and mostly too high, where guessing mid-gap is 26% off. Any that it didn't find in the gap (5) count as at its edge. That passed our mark. For impurities of all sorts it missed our pass mark in Ge, since it lacked over a fifth of the levels and it often mistook the change from one guest to another: 29 levels were 24% of the gap off on average, and mostly too high. The tests of the method as it's run here weren't blind: the calculation, and our rules for which values count, were refined after results on those cases had been seen, though nothing was fitted to them. Formation energies were checked only for 8 interstitial 3d metals in Si, and were 0.43 eV (16%) from measured ones on average, and mostly too low.", "formation_energies": "They are VASP's, all lowered by 0.01 eV, which is our DFT code's difference from it on single points at a charge of 0, each with its own elements. That is because VASP's PAW files here are lighter."}, "values": {"host_band_gap_in_HSE06_eV": 0.61, "stable_charges": [2, 0], "further_charges_may_be_stable": true, "transition_levels": [{"charges": "+2/0", "above_valence_band_eV": 0.1, "below_conduction_band_eV": 0.52}], "formation_energy_with_fermi_level_at_valence_band_top_eV": {"+2": 1.11, "+1": 1.43, "0": 1.3}, "formation_energy_with_fermi_level_in_mid_gap_eV": 1.3, "growth_for_these_energies": {"favours_the_defect": "most", "chemical_potentials_from_elements_at_0_K_eV": {"Pd": -1.04}, "in_equilibrium_with": ["solid PdTe₂ from the Materials Project"]}}, "bader_charges": {"method": "Bader's partition of r²SCAN+rVV10's density in our DFT code, on VASP's structures and spins, in units of e. They are usually much smaller than formal charges.", "by_the_cell's_charge": {"+2": {"guest": -0.13, "nearest_neighbours": [{"element": "Te", "count": 4, "mean_charge": 0.06, "in_the_perfect_crystal": 0.0}]}, "0": {"guest": -0.19, "nearest_neighbours": [{"element": "Te", "count": 6, "mean_charge": 0.03, "in_the_perfect_crystal": 0.0}]}}}, "second_code": {"method": "Our DFT code repeated the stable states in r²SCAN+rVV10 as single points on VASP's structures and spins, with its own PAW files and its own energies of the elements. It then searched each for a lower electronic state, with the spin free and the atoms held. The structures, the band edges, any change in a larger supercell and any hydrogen-like estimate are taken from the first calculation, so those aren't checked.", "levels_above_valence_band": {"(+2/0)": {"VASP_eV": 0.1, "dft_eV": 0.1, "difference_as_percent_of_the_gap": 0.0}}, "formation_energy_from_the_elements_in_mid_gap": {"VASP_eV": 0.27, "dft_eV": 0.26, "difference_as_percent": -4.5}, "search_by_charge": {"+2": "It found no state more than 0.05 eV lower.", "0": "It found no state more than 0.05 eV lower."}}}, "HSE06": {"method": {"name": "HSE06 supercell at one k-point, with the atoms relaxed from where r²SCAN+rVV10 left them after a search in PBEsol, and corrected for its size, with r²SCAN+rVV10's changes of energy in a larger supercell of 117 atoms at four k-points", "program": "Our DFT code, after the semilocal runs in VASP 6.6.1, with our own scripts for the search, the relaxations and the size correction", "known_error": "As it's run here, against 9 measured levels of interstitials (all in Si or Ge), this method was 0.13 eV off on average, or 12% of the gap (28% at worst), where guessing mid-gap is 26% off. Any that it didn't find in the gap (2) count as at its edge. That missed our pass mark, since it lacked over a fifth of the levels. It gave no value for 1 more. As it's run here, against 33 measured levels of 4d and 5d metals on a site (21 in Si or Ge), this method was 0.12 eV off on average, or 10% of the gap (32% at worst), and mostly too high, where guessing mid-gap is 26% off. Any that it didn't find in the gap (6) count as at its edge. That passed our mark. For impurities of all sorts it missed our pass mark in Ge, since it lacked over a fifth of the levels and it often mistook the change from one guest to another: 30 levels were 24% of the gap off on average, and mostly too high. The tests of the method as it's run here weren't blind: the calculation, and our rules for which values count, were refined after results on those cases had been seen, though nothing was fitted to them."}, "values": {"host_band_gap_eV": 0.61, "stable_charges": [2, 0], "further_charges_may_be_stable": true, "transition_levels": [{"charges": "+2/0", "above_valence_band_eV": 0.04, "below_conduction_band_eV": 0.58}]}}, "DD-RSH-CAM": {"method": {"name": "DD-RSH-CAM supercell at one k-point, with the atoms relaxed from where r²SCAN+rVV10 left them after a search in PBEsol, and corrected for its size, with r²SCAN+rVV10's changes of energy in a larger supercell of 117 atoms at four k-points", "program": "Our DFT code, after the semilocal runs in VASP 6.6.1, with our own scripts for the search, the relaxations and the size correction", "known_error": "As it's run here, against 9 measured levels of interstitials (all in Si or Ge), this method was 0.23 eV off on average, or 20% of the gap (54% at worst), and mostly too high, where guessing mid-gap is 26% off. Any that it didn't find in the gap (2) count as at its edge. That missed our pass mark, since it lacked over a fifth of the levels. It gave no value for 1 more. As it's run here, against 31 measured levels of 4d and 5d metals on a site (21 in Si or Ge), this method was 0.17 eV off on average, or 13% of the gap (32% at worst), and mostly too high, where guessing mid-gap is 25% off. Any that it didn't find in the gap (6) count as at its edge. That passed our mark. It gave no value for 2 more. For impurities of all sorts it missed our pass mark in Ge, since it lacked over a fifth of the levels and it often mistook the change from one guest to another: 30 levels were 23% of the gap off on average, and mostly too high. The tests of the method as it's run here weren't blind: the calculation, and our rules for which values count, were refined after results on those cases had been seen, though nothing was fitted to them."}, "values": {"host_band_gap_eV": 0.41, "stable_charges": [0], "further_charges_may_be_stable": true, "transition_levels": []}}}, "agreement": "The functionals r²SCAN+rVV10, HSE06 and DD-RSH-CAM disagree on whether this defect can turn positive (a donor level): in r²SCAN+rVV10 and HSE06 it is stable at a charge of +2 and 0; in DD-RSH-CAM at 0. A level counts here however deep it is, and needn't dope the crystal. Further charges may be stable in each. The one level that can be compared is (+2/0): r²SCAN+rVV10 and HSE06 put it 16% and 7% of the way up their gaps, and differ by 9% of the gap. These results aren't independent: the hybrids start from r²SCAN+rVV10's structures and spins, or from each other's, and try no other charge, and r²SCAN+rVV10 takes HSE06's band edges.", "formation_energy_from_the_elements_in_mid_gap": {"about": "The guest comes from its element at 0 K, and any atom that it replaces returns to its own, so no compound limits their chemical potentials. The Fermi level is in the middle of HSE06's gap, and each method has its own lowest charge there. The elements have r²SCAN's structures and magnetic orders in each method, but for weak moments and moves worth under 0.05 eV, and any change that r²SCAN found in a larger supercell is added in each. Unless it's noted otherwise, the r²SCAN and rev-vdW-DF2 values are VASP's, shifted by our DFT code's difference from it on single points in r²SCAN. The HSE06 value comes from the same code and supercells as its levels, with no dispersion forces. The rev-vdW-DF2 value comes from single points in VASP on r²SCAN's structures and spins, at each charge within 0.5 eV of the lowest in r²SCAN. HSE06's and rev-vdW-DF2's formation energies haven't been checked against measurements. HSE06's value rests on elemental Pd, and a hybrid is poorly suited to a metal with partly filled d bands.", "r²SCAN+rVV10": {"program": "VASP, shifted towards our DFT code", "charge": 0, "energy_eV": 0.26}, "HSE06": {"program": "our DFT code", "charge": 0, "energy_eV": -0.07, "by_charge_with_fermi_level_at_valence_band_top_eV": {"+2": -0.14, "0": -0.07}}, "rev-vdW-DF2": {"program": "VASP, shifted towards our DFT code", "charge": 0, "energy_eV": 0.2}, "agreement": {"on_the_sign": "too near zero to tell", "spread_eV": 0.33, "spread_as_percent_of_the_mean_size": 187}}, "explaining_quantities": {"about": "These are for the first supercell, and the charges that came out stable, except those whose energy is only an estimate. Each functional relaxes from the last one's structure, and stops once it's predicted to gain under 8 meV more (16 in r²SCAN, after its first step), so distances may be a few hundredths of an Å off its own minimum, or still the last one's. One k-point can split bonds that should be equal, by as much as 6% for a soft centre in a narrow gap, and so a splitting of that size doesn't show a real distortion. A guest's move off its site may be false too. Orbitals are Kohn–Sham ones at the supercell's one k-point, which misses the band edges, and count from that functional's own valence-band top with no correction for the cell's charge, so they aren't transition levels. The nearest atoms needn't all be bonded.", "host_band_edges_on_r²SCAN+rVV10's_structure_with_the_mean_potentials_aligned": {"r²SCAN+rVV10": {"valence_band_top_eV": 0.0, "conduction_band_bottom_eV": 0.29}, "HSE06": {"valence_band_top_eV": -0.22, "conduction_band_bottom_eV": 0.39}}, "host_static_permittivity_in_r²SCAN_principal_values": [36.9, 36.9, 52.2], "r²SCAN+rVV10": {"moments_and_shares": "within VASP's atomic spheres", "by_charge": {"+2": {"nearest_atoms_Å": {"Te": [2.55, 2.61, 2.62, 2.62]}, "largest_move_of_a_host_atom_Å": 0.5, "the_cell's_moment_μB": 0, "highest_filled_orbital": {"eV": -0.34, "percent_on_the_guest": 1}, "lowest_empty_orbital": {"eV": 0.19, "percent_on_the_guest": 20}}, "0": {"no_atom_moved_in_this_functional": true, "nearest_atoms_Å": {"Te": [2.67, 2.68, 2.73, 2.73, 2.79, 2.84]}, "largest_move_of_a_host_atom_Å": 0.3, "the_cell's_moment_μB": 0, "highest_filled_orbital": {"eV": -0.15, "percent_on_the_guest": 18}, "lowest_empty_orbital": {"eV": 0.63, "percent_on_the_guest": 2}}}}, "HSE06": {"moments_and_shares": "Hirshfeld's and Voronoi's, in our DFT code", "by_charge": {"+2": {"nearest_atoms_Å": {"Te": [2.54, 2.6, 2.61, 2.61]}, "largest_move_of_a_host_atom_Å": 0.58, "the_cell's_moment_μB": 0, "highest_filled_orbital": {"eV": -0.36, "percent_on_the_guest": 0}, "lowest_empty_orbital": {"eV": 0.55, "percent_on_the_guest": 13}}, "0": {"nearest_atoms_Å": {"Te": [2.66, 2.68, 2.7, 2.75, 2.82, 2.83]}, "largest_move_of_a_host_atom_Å": 0.28, "the_cell's_moment_μB": 0, "highest_filled_orbital": {"eV": -0.16, "percent_on_the_guest": 10}, "lowest_empty_orbital": {"eV": 1.12, "percent_on_the_guest": 1}}}}, "DD-RSH-CAM": {"moments_and_shares": "Hirshfeld's and Voronoi's, in our DFT code", "by_charge": {"0": {"nearest_atoms_Å": {"Te": [2.68, 2.69, 2.72, 2.75, 2.81, 2.84]}, "largest_move_of_a_host_atom_Å": 0.29, "the_cell's_moment_μB": 0, "highest_filled_orbital": {"eV": -0.19, "percent_on_the_guest": 8}, "lowest_empty_orbital": {"eV": 0.83, "percent_on_the_guest": 1}}}}}, "structure": {"host": {"relaxed_in": "r²SCAN+rVV10", "relaxed_by": "our DFT code", "cell": {"a": 4.472, "c": 5.946}, "sites": [["Te", "3a", 0.2642, 0, "1/3"]], "starting_structure": "a measured one from the Crystallography Open Database"}, "defect_in_r²SCAN+rVV10": {"supercell_vectors_Å": [[-13.417, 0.0, 0.0], [-6.708, -11.619, 0.0], [-6.708, 3.873, 11.891]], "the_16_nearest_atoms_from_the_guest_by_charge_Å": {"+2": [["Te", 2.51, 0.36, -0.15], ["Te", -2.58, 0.44, 0.08], ["Te", -0.27, -1.66, -2.0], ["Te", -0.78, 1.53, 1.98], ["Te", 1.61, -2.57, 1.96], ["Te", -0.23, -3.75, 0.03], ["Te", 2.23, 2.5, -2.12], ["Te", -2.46, 2.54, -2.03], ["Te", -0.17, -1.51, 3.9], ["Te", -0.18, 4.2, -0.03], ["Te", -0.74, 1.38, -3.96], ["Te", -2.95, -2.48, 1.93], ["Te", 4.0, 1.49, 2.06], ["Te", 1.75, -2.47, -3.97], ["Te", 2.07, 2.41, 3.89], ["Te", 4.43, -1.48, -2.06]], "0": [["Te", 0.65, -2.1, -1.51], ["Te", -2.31, -1.2, 0.6], ["Te", 2.47, -1.01, 0.59], ["Te", 0.71, -0.02, 2.64], ["Te", -1.62, 1.71, -1.5], ["Te", 0.19, 2.78, 0.55], ["Te", 0.7, 0.0, -3.51], ["Te", 2.94, 1.73, -1.44], ["Te", -3.96, -0.04, 2.56], ["Te", -3.99, -2.24, -1.49], ["Te", -1.59, 3.84, 2.49], ["Te", -1.58, -3.96, 2.51], ["Te", 0.19, -4.95, 0.53], ["Te", -1.64, 1.73, 4.51], ["Te", 0.66, -2.2, 4.57], ["Te", -4.27, 2.78, 0.53]]}}}, "notes": {"on all the methods": ["Charges from +4 to 0 were calculated, in a supercell of 54 atoms whose images lie 13.4 Å apart. There, at one mean-value k-point, away from Γ, VASP relaxed 76 defect structures with PBEsol, and then, with r²SCAN+rVV10, the best at each charge that the defect held. A relaxation stops, often at its first step in the second functional, once it is predicted to gain under 4 meV more in the first or 8 meV in the second (16 after its first step), and that gain is counted. One that runs out of steps may have up to 50 meV left. The size correction (after Kumagai and Oba) uses a static permittivity of 37 to 52 by axis. Across a direct gap of only 0.37 eV that permittivity may be too large, and so the correction too small. It may also be unconverged. Of the structures in PBEsol, 60 began from random places, at charges of +2, +1 and 0, and one of these came to no usable end. An earlier best structure at each such charge was also relaxed further in PBEsol, towards a tolerance of 0.2 meV. Where PBEsol left other forms near the best there, the lowest few were relaxed in r²SCAN+rVV10 too. Last, one in PBEsol began from the best structure of a nearby charge. That stage, with its finds carried to nearby charges, lowered the first supercell's own state by 0.68 eV at +2 and 0.09 eV at 0. Since the first supercell's size can decide between close structures, two more of them, at a charge of 0, were relaxed in r²SCAN+rVV10 in a larger one too. No clearly lower state came of that.", "Only its likeliest places and some random ones were calculated, so a lower one may have been missed.", "A guest that takes a host atom's site, and leaves that atom between the others, can count as this defect too, but the search often misses such forms. The values aren't compared with those of the two as separate defects, which may cost less.", "Only the nearest neighbours are listed, so longer bonds may be left out.", "Every value leaves out spin–orbit coupling, which in r²SCAN+rVV10 narrows the host's gap by 0.18 eV (56%).", "The host was relaxed with its symmetry kept. On a coarser k-mesh that both codes took, VASP's gap with the supercell's PAW files differs from our DFT code's in HSE06 by −0.056 eV (−9.1%), and in DD-RSH-CAM by −0.037 eV (−9.0%). The conduction-band bottom is set by our DFT code's gap, so depths below it from VASP's cells would change by as much against VASP's own.", "DD-RSH-CAM's share of exact exchange comes from the electronic permittivity in r²SCAN, and wasn't made self-consistent. Fitted to the screening in the random-phase approximation on r²SCAN's bands, its inverse range is 1.17 Å⁻¹.", "Spin–orbit coupling closes the host's gap in r²SCAN, or nearly does, and may invert its bands, so that gap's change may understate how far the edges move.", "The search can still miss a lower structure. In 91 settled defects of a random sample, twelve further random starting structures at each charge that they held lowered the least energy at some Fermi level by over 0.1 eV in 11, in r²SCAN's first supercell. The median of those falls was 0.4 eV (17% of the gap), and the largest 1.9 eV. Counting unstable charges too, 27 of 424 states fell by over 0.1 eV. This record's search had one more round than was tested there, and how often that still misses a structure wasn't measured.", "At a charge of 0, the search's last stage replaced its earlier state, for a gain of under 0.5 eV. That earlier state could still be the lower in a larger supercell or a hybrid.", "To scale any error here, 0.1 eV is 16% of this crystal's gap in HSE06. The tests and other runs of ours that the methods' notes cite mostly used earlier builds of the programs."], "on r²SCAN+rVV10": ["Aligned by the mean electrostatic potential, HSE06's valence-band top lies 0.22 eV below r²SCAN+rVV10's, and its conduction-band bottom 0.10 eV above r²SCAN+rVV10's, whose gap is 0.29 eV with the supercell's settings. Unless it is said below, a deep level stays put while those edges move, so its depth changes by that edge's shift.", "With r²SCAN+rVV10, VASP also relaxed the states that are stable or nearly so in a larger supercell, of 117 atoms whose images lie 17.2 Å apart, and corrected them likewise. That changed their energies by −0.06 eV at +2, −0.10 eV at +1 and +0.04 eV at 0. In that cell they and the perfect crystal were last relaxed with four k-points in place of one, which by itself changed their energies by up to 0.01 eV, except that a state with a trapped or a widely spread carrier kept one, and takes that change from a state without it. The results include those changes, while the structures and the relaxation that follows a capture are the first cell's. Any other charge takes the change of the nearest one that was repeated. Counting from the valence-band top, the first cell alone gave (+2/0) at 0.05 eV.", "The level (+2/0) takes more than one electron at once (negative U), and there the charge +1 lies 0.23 eV higher.", "At a charge of +2, it has 4 Te at 2.55 to 2.62 Å. At a charge of 0, it has 6 Te at 2.67 to 2.84 Å.", "From its element at 0 K, whatever else that would form, it costs 1.04 eV less.", "The following capture's numbers are only for information, and aren't settled, since a carrier has a wide orbital, which so small a cell confines. At a charge of +1 the defect can capture a hole from the valence-band top, which frees 0.32 eV. The atoms then move, by 13.2 amu^½ Å in mass-weighted distance. Any error in HSE06's gap passes into these energies. This capture is at the level (+2/+1), 0.32 eV above the valence-band top and 0.29 eV below the conduction-band bottom. That isn't among the levels above, since the state at a charge of +1 misses being stable by 0.23 eV where it comes nearest. In that state, with one unpaired electron, it has 6 Te at 2.65 to 2.85 Å.", "Where Pd has a partly filled d or f shell, its levels are less sure, since r²SCAN misplaces such a shell. No run was made at a negative charge, since the search stops where PBEsol shows no level of the defect's own for more electrons, so such a state isn't ruled out. That near the valence-band top, and at so high a charge, (+2/0) may not lie in the gap at all, given the error of the correction for the cell's size.", "The level (+2/0) lies inside r²SCAN's own valence band, and would leave the gap if it moved with that edge to HSE06's.", "The chemical potentials rest on energies at 0 K in r²SCAN+rVV10, by our DFT code, of the elements, the host and any competing phases, each relaxed within its symmetry and searched for lower magnetic states in small cells. Those phases were picked from lists of known and predicted crystals by earlier calculations and learned potentials' estimates, so one may have been missed. Unmeasured cells that seem to be only the host with a little of the guest weren't counted."], "on HSE06": ["Our DFT code then relaxed the perfect cell and three of the defect's structures in HSE06, on the same lattice but without dispersion forces. The perfect cell's atoms moved by up to 0.03 Å, which gained 0.23 eV, and the defect's structures were given the same moves beforehand. The valence-band top and the gap of 0.61 eV are HSE06's by our DFT code for the crystal's own cell, whose atoms were relaxed likewise, but on a k-mesh and with its symmetry kept. That hardly changed the gap.", "At each structure's end our DFT code searched for a lower electronic state, with the net spin free. The atoms were held in that search, so it can miss a state that is lower only once they have moved. For the states that count it found none more than 0.03 eV lower.", "With r²SCAN+rVV10, VASP also relaxed the states that are stable or nearly so in a larger supercell, of 117 atoms whose images lie 17.2 Å apart, and corrected them likewise. That changed their energies by −0.06 eV at +2, −0.10 eV at +1 and +0.04 eV at 0. In that cell they and the perfect crystal were last relaxed with four k-points in place of one, which by itself changed their energies by up to 0.01 eV, except that a state with a trapped or a widely spread carrier kept one, and takes that change from a state without it. HSE06 wasn't run in that cell, and its energies at those charges are given the same changes. Any other charge takes the change of the nearest one that was repeated.", "As the Fermi level rises through the gap, the defect's charge goes from +2 to 0. (+2/0) lies 0.04 eV above the valence-band top and 0.58 eV below the conduction-band bottom. It takes more than one electron at once, but there the charge +1 lies 0.06 eV higher, so near that a negative U isn't shown. No negative state was found to be stable in the gap.", "Counting from the valence-band top, the study from r²SCAN+rVV10's energies, in the same gap, has (+2/0) at 0.09 eV.", "At a charge of +2, it has 4 Te at 2.54 to 2.61 Å. At a charge of 0, it has 6 Te at 2.66 to 2.83 Å.", "The defect's own relaxation in HSE06 gained 0.05 eV at +2, 0.03 eV at +1 and 0.02 eV at 0.", "Where Pd has a partly filled d or f shell, its levels are less sure, since its starting structures and spins come from semilocal functionals, and a hybrid too can misplace such a shell. No run was made at a negative charge, since the search stops where PBEsol shows no level of the defect's own for more electrons, so such a state isn't ruled out. That near the valence-band top, and at so high a charge, (+2/0) may not lie in the gap at all, given the error of the correction for the cell's size."], "on DD-RSH-CAM": ["Our DFT code then relaxed the perfect cell and three of the defect's structures in DD-RSH-CAM, on the same lattice but without dispersion forces. The perfect cell's atoms moved by up to 0.01 Å, which gained 0.02 eV, and the defect's structures were given the same moves beforehand. The valence-band top and the gap of 0.41 eV are DD-RSH-CAM's by our DFT code for the crystal's own cell, whose atoms were relaxed likewise, but on a k-mesh and with its symmetry kept. That hardly changed the gap. DD-RSH-CAM's share of exact exchange falls from 100% at short range to 3% at long range, which is the inverse of the crystal's electronic permittivity, and is half way between at 0.4 Å.", "At each structure's end our DFT code searched for a lower electronic state, with the net spin free. The atoms were held in that search, so it can miss a state that is lower only once they have moved. For the states that count it found none more than 0.03 eV lower.", "With r²SCAN+rVV10, VASP also relaxed the states that are stable or nearly so in a larger supercell, of 117 atoms whose images lie 17.2 Å apart, and corrected them likewise. That changed their energies by −0.06 eV at +2, −0.10 eV at +1 and +0.04 eV at 0. In that cell they and the perfect crystal were last relaxed with four k-points in place of one, which by itself changed their energies by up to 0.01 eV, except that a state with a trapped or a widely spread carrier kept one, and takes that change from a state without it. DD-RSH-CAM wasn't run in that cell, and its energies at those charges are given the same changes. Any other charge takes the change of the nearest one that was repeated.", "The defect is neutral at every Fermi level, with no level found in the gap. No positive state was found to be stable in the gap (though the crossing (+1/0) lies only 0.08 eV inside the valence band). No negative state was found to be stable in the gap.", "Counting from the valence-band top, the study from r²SCAN+rVV10's energies, in HSE06's gap of 0.6 eV, has (+2/0) at 0.09 eV. That puts (+2/0) 0.52 eV below HSE06's conduction-band bottom.", "At a charge of 0, it has 6 Te at 2.68 to 2.84 Å.", "At a charge of +2 it can rearrange, but the best such structure that was found misses being stable by 0.09 eV where it comes nearest: it has 4 Te at 2.55 to 2.62 Å.", "The defect's own relaxation in DD-RSH-CAM gained 0.02 eV at +2, 0.04 eV at +1 and 0.01 eV at 0.", "Where Pd has a partly filled d or f shell, its levels are less sure, since its starting structures and spins come from semilocal functionals, and a hybrid too can misplace such a shell. No run was made at a negative charge, since the search stops where PBEsol shows no level of the defect's own for more electrons, so such a state isn't ruled out."]}, "run_times": ["HSE06 single point, with a search for lower states, in our DFT code (54 atoms): 360 s on 8 vCPUs (AMD EPYC).", "HSE06 relaxation, with a search for lower states, in our DFT code, 4 runs (54 to 55 atoms): 273 to 1,957 s each on 8 vCPUs (AMD EPYC, Intel Xeon).", "HSE06 band edges of the host in our DFT code, 2 runs (3 atoms): 27 to 56 s each on 16 vCPUs (Intel Xeon).", "HSE06 relaxation of the host's own cell in our DFT code (3 atoms): 12 s on 8 vCPUs (AMD EPYC).", "DD-RSH-CAM single point, with a search for lower states, in our DFT code (54 atoms): 403 s on 8 vCPUs (AMD EPYC).", "DD-RSH-CAM relaxation, with a search for lower states, in our DFT code, 4 runs (54 to 55 atoms): 310 to 2,924 s each on 8 vCPUs (AMD EPYC, Intel Xeon).", "DD-RSH-CAM band edges of the host in our DFT code, 2 runs (3 atoms): 38 to 69 s each on 16 vCPUs (Intel Xeon).", "DD-RSH-CAM relaxation of the host's own cell in our DFT code (3 atoms): 31 s on 8 vCPUs (Intel Xeon).", "HSE06 single point of a reference in our DFT code (1 atoms): 12 s on 8 vCPUs (AMD EPYC).", "r²SCAN+rVV10 single point, with a search for lower states, in our DFT code, 3 runs (54 to 55 atoms): 118 to 277 s each on 8 vCPUs (Intel Xeon).", "r²SCAN+rVV10 single point of a reference in our DFT code (1 atoms): 4 s on 8 vCPUs (Intel Xeon)."]}